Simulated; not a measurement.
{"formula": "Li8Sb2Te", "space_group": "Immm", "property": "band gap", "method": {"name": "HSE06, without phonons or spin–orbit coupling, but for the values that name the coupling", "program": "dft", "known_error": "In our tests on 150 semiconductors to which it gave 1 to 4 eV, HSE06 missed the measured gap by 0.3 eV on average, and was up to about 1 eV too narrow in ionic ones."}, "notes": ["The change that spin–orbit coupling makes to the gap is from HSE06 made self-consistent with it.", "In our tests on 16 gaps under 4 eV, HSE06 with the coupling was 0.2 eV narrower than measured on average, and it can be 1 eV narrower in an ionic crystal.", "Coordinates of k are in the reciprocal axes of the conventional cell."], "values": {"band_gap_eV": 1.43, "gap_type": "direct", "valence_top_at": "zone-boundary point k = (0, 0, 1)", "conduction_bottom_at": "zone-boundary point k = (0, 0, 1)", "least_direct_gap_eV": 1.43, "band_gap_with_spin_orbit_eV": 1.27, "gap_type_with_spin_orbit": "indirect", "least_direct_gap_with_spin_orbit_eV": 1.41}, "structure": {"cell": {"a": 4.646, "b": 6.481, "c": 14.038}, "sites": [["Li", "4g", 0, 0.2785, 0], ["Li", "4i", 0, 0, 0.1846], ["Li", "8l", 0, 0.236, 0.3435], ["Sb", "4j", 0.5, 0, 0.324], ["Te", "2b", 0, 0.5, 0.5]], "relaxed_in": "r²SCAN", "starting_structure": "a calculated one from the Alexandria database"}, "ground_state": {"method": "r²SCAN", "program": "dft", "energy_above_hull_meV_per_atom": 23, "band_gap_eV": 1.31, "band_gap_with_spin_orbit_eV": 1.18, "magnetic_order": "none"}, "run_times": {"this_property": ["HSE06 single point, 2 runs (11 atoms): 7 s (32 k-points) and 9 s (72 k-points) on 16 vCPUs (AMD EPYC).", "HSE06+SOC single point (11 atoms, 32 k-points): 32 s on 16 vCPUs (AMD EPYC).", "Together these used 13 vCPU-minutes."]}}